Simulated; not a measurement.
{"formula": "La3Ir0.375Nb0.625O7", "space_group": "Cmcm", "property": "random alloy", "of": {"alloy": "La3Ir1-xNbxO7", "x": 0.625}, "method": {"name": "r²SCAN on a special quasirandom cell of 88 atoms, at 0 K and without the entropy of mixing; the gap is HSE06's without spin–orbit coupling, from that cell's highest filled level to its lowest empty one", "program": "The DFT code, and icet 4.0 for the arrangement", "known_error": "In our one test on a magnet of a 4d or 5d metal HSE06's gap was about 2 eV wider than the measured one, and in 44 magnetic insulators of 3d metals it missed by 0.7 eV on average."}, "notes": ["The gap is that of one small arrangement, whose outermost levels may lie on a few atoms, so it can differ in a larger cell.", "In our tests two codes' mixing energies differed by up to 1.3 meV per atom, which here would be 0.06 eV in the interaction parameter.", "Without a U, r²SCAN's gap in a compound with moments on an open d shell can be several times too narrow, or missing.", "HSE06 can hold up the moments of an open d shell, and open a false gap in a compound that is really a metal, or make a real gap far too wide.", "r²SCAN can choose the wrong magnetic order for an end member, or give one to a crystal that really has none.", "Spin–orbit coupling is left out, though it is strong on Ir, and can change or remove the moments, and with them the order and any gap.", "The cell holds only 3 Ir atoms, so it is a rough stand-in for a random alloy.", "The distances are means over each shared site's 6 nearest atoms.", "The formation energy is relative to double hcp La, fcc Ir, bcc Nb and O₂ molecules."], "values": {"band_gap_eV": 1.77, "mixing_energy_meV_per_atom": 0.0, "interaction_parameter_eV_per_shared_site": 0.001, "formation_energy_eV_per_atom": -3.307, "net_spin_moment_μB_per_atom": null, "mean_sizes_of_spin_moments_in_atomic_spheres_μB": {"Ir": 0.8}, "density_g_per_cm3": 6.69, "volume_Å3_per_atom": 14.87, "volume_above_vegards_law_percent": 0.5, "mean_nearest_neighbour_distances_Å": {"Ir–O": 1.98, "Nb–O": 2.0}}, "structure": {"cell": {"a": 11.174, "b": 7.576, "c": 7.73}, "sites": [["La", "4a", 0, 0, 0], ["La", "8g", 0.224, 0.3047, 0.25], [{"Ir": 0.375, "Nb": 0.625}, "4b", 0, 0.5, 0], ["O", "4c", 0, 0.4293, 0.25], ["O", "8g", 0.1309, 0.027, 0.25], ["O", "16h", 0.1246, 0.3183, 0.5367]], "relaxed_in": "r²SCAN", "starting_structure": "one between the relaxed La3IrO7 and La3NbO7, both begun in the structure of La3IrO7, which is a calculated one from the Materials Project"}, "ground_state": {"method": "r²SCAN", "program": "dft", "energy_above_hull_meV_per_atom": 2}, "notes_on_the_results": {"notes": ["By a learned potential, La3IrO7 would distort in this structure and gain 2 meV per atom. Its energy and volume leave that out, while the alloy's cell was free to distort, so the mixing energy may be too low, and the departure from Vegard's law may be the distortion's.", "By a learned potential, La3NbO7 would distort in this structure and gain 4 meV per atom. Its energy and volume leave that out, while the alloy's cell was free to distort, so the mixing energy may be too low, and the departure from Vegard's law may be the distortion's.", "The cell's spins were started in the antiferromagnetic order that was found for La3IrO7. No other start was tried, so a lower state may exist, and a real alloy's spins may be disordered. The mixing energy is taken from each end member's own lowest state, which for La3NbO7 has no moments.", "The cell's net moment of 0.02 μB per atom doesn't count as a value, since it depends on how this one arrangement shares the atoms between the two directions of spin.", "The structure is the supercell's average, in La3IrO7's symmetry, and the atoms lie up to 0.32 Å from its sites. A learned potential took the relaxation's first steps, and DFT finished it."]}, "run_times": {"this_property": ["r²SCAN single point, 2 runs (22 atoms): 17 s (96 k-points, light settings) and 27 s (36 k-points, spin-polarised) on 4 vCPUs (AMD EPYC).", "r²SCAN single point, 16 runs (spin-polarised): from 9 s (22 atoms, 96 k-points, light settings) to 61 s (44 atoms, 160 k-points) on 16 vCPUs (AMD EPYC), summing to 6.2 min.", "r²SCAN relaxation, 2 runs (spin-polarised): 24 s (44 atoms, 36 k-points, 4 steps) and 33 s (22 atoms, 128 k-points, 8 steps) on 16 vCPUs (AMD EPYC).", "r²SCAN single point with band energies, 3 runs (44 atoms, 160 k-points, spin-polarised): from 72 s (bands at 17 k-points) to 2.2 min (bands at 65 k-points) on 16 vCPUs, summing to 5.0 min.", "r²SCAN single point with band energies (44 atoms, 24 k-points, bands at 12 k-points, spin-polarised): 88 s on 4 vCPUs (Intel Xeon Platinum 8488C).", "r²SCAN+SOC single point with band energies (44 atoms, 24 k-points, bands at 12 k-points): 11 min on 16 vCPUs (AMD EPYC).", "The learned potential PET-MAD, first guess at the structure, which DFT may not use (22 atoms): 14 s on 4 vCPUs (Intel Xeon).", "r²SCAN single point, 3 runs (22 atoms): from 24 s (128 k-points) to 27 s (36 k-points, spin-polarised) on 4 vCPUs (Intel Xeon), summing to 77 s.", "r²SCAN single point (88 atoms, 45 k-points, spin-polarised): 8.2 min on 16 vCPUs (Intel Xeon).", "r²SCAN relaxation, 2 runs: 8 s (22 atoms, 36 k-points, 5 steps) and 7.6 min (88 atoms, 18 k-points, spin-polarised, 7 steps) on 16 vCPUs (Intel Xeon).", "r²SCAN relaxation (22 atoms, 16 k-points, 5 steps): 14 s on 4 vCPUs (Intel Xeon).", "r²SCAN single point with band energies, 5 runs: from 12 s (22 atoms, 36 k-points, bands at 26 k-points) to 20 min (88 atoms, 45 k-points, bands at 85 k-points, spin-polarised) on 16 vCPUs (Intel Xeon), summing to 39 min.", "The learned potential PET-OMat, relaxations of the shaken end members, with the choice of their supercell (88 atoms): 1.9 min on 4 vCPUs (AMD EPYC).", "icet and the learned potential PET-OMat, search for a special quasirandom structure, and its relaxation to start DFT from (88 atoms): 80 s on 4 vCPUs (AMD EPYC).", "r²SCAN relaxation, unconverged (88 atoms, 18 k-points, spin-polarised, 6 steps): 11 min on 16 vCPUs (Intel Xeon).", "HSE06 single point with band energies (88 atoms, 6 k-points, bands at 1 k-point, spin-polarised): 3.8 min on 32 vCPUs (Intel Xeon).", "Together these used 26 vCPU-hours.", "Of these, the runs added for a random alloy's supercell (methods run: r²SCAN, a learned potential, HSE06) used 23 vCPU-hours.", "A calculation may also rest on runs that weren't added for it.", "Its runs, timed or not, include those on its pure end members."]}}